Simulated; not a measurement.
{"formula": "Re2Al", "space_group": "I4/mmm", "property": "formation and cohesive energy", "units": {"formation energy": "eV per atom", "cohesive energy": "eV per atom"}, "notes": ["These energies are for 0 K, without zero-point motion, and without spin–orbit coupling unless their method names it.", "The starting structure is a calculated one from the Materials Project, with 3 atoms in the primitive cell.", "A method without structure_from relaxed the crystal itself. Its time sums all of its runs on this crystal, with any search of magnetic orders. A method with structure_from starts from that ground state, whose runs its time leaves out, and so does one with relaxed_again_from, which then relaxes the crystal by its own method. Runs on elements and free atoms, which many crystals share, are mostly left out too. Machines differ, so like runs' times can differ severalfold. K-points are counted before symmetry."], "calculated": {"learned potentials": [{"method": "MACE-MPA-0 (a learned potential that was trained on PBE), at its own relaxed structure and not DFT's", "program": "UPET 0.3.1; MACE 0.3.16; ASE 3.30", "values": {"formation energy": -0.269}, "vCPU_hours": 0.16, "longest_run": "The learned potentials MACE-MPA-0, PET-MAD, PET-OMat and PET-OMATPES, relaxation in each (2 atoms): 25 s on 4 vCPUs (AMD EPYC)", "time_is_shared_with": ["PET-MAD", "PET-OMATPES", "PET-OMat"]}, {"method": "PET-MAD (a learned potential that was trained on r²SCAN), at its own relaxed structure and not DFT's", "program": "UPET 0.3.1; MACE 0.3.16; ASE 3.30", "values": {"formation energy": -0.302}, "vCPU_hours": 0.16, "longest_run": "The learned potentials MACE-MPA-0, PET-MAD, PET-OMat and PET-OMATPES, relaxation in each (2 atoms): 25 s on 4 vCPUs (AMD EPYC)", "time_is_shared_with": ["PET-OMATPES", "PET-OMat", "MACE-MPA-0"]}, {"method": "PET-OMat (a learned potential that was trained on PBE), at its own relaxed structure and not DFT's", "program": "UPET 0.3.1; MACE 0.3.16; ASE 3.30", "values": {"formation energy": -0.269}, "vCPU_hours": 0.16, "longest_run": "The learned potentials MACE-MPA-0, PET-MAD, PET-OMat and PET-OMATPES, relaxation in each (2 atoms): 25 s on 4 vCPUs (AMD EPYC)", "time_is_shared_with": ["PET-MAD", "PET-OMATPES", "MACE-MPA-0"]}, {"method": "PET-OMATPES (a learned potential that was trained on r²SCAN), at its own relaxed structure and not DFT's", "program": "UPET 0.3.1; MACE 0.3.16; ASE 3.30", "values": {"formation energy": -0.323}, "vCPU_hours": 0.16, "longest_run": "The learned potentials MACE-MPA-0, PET-MAD, PET-OMat and PET-OMATPES, relaxation in each (2 atoms): 25 s on 4 vCPUs (AMD EPYC)", "time_is_shared_with": ["PET-MAD", "PET-OMat", "MACE-MPA-0"]}], "the local density approximation": [{"method": "LDA", "program": "our DFT code", "notes": ["Its PAW files were made for PBE, and in tests two programs' LDA formation energies typically differed by 0.01 eV per atom, and by 0.02 in oxides."], "values": {"formation energy": -0.262}, "vCPU_hours": 0.058, "longest_run": "Our DFT code, LDA relaxation (3 atoms, 6,561 k-points, 4 steps): 19 s on 4 vCPUs (Intel Xeon)"}], "GGAs": [{"method": "BLYP", "program": "our DFT code", "values": {"formation energy": -0.258}, "vCPU_hours": 0.081, "longest_run": "Our DFT code, BLYP relaxation (3 atoms, 6,561 k-points, 5 steps): 33 s on 4 vCPUs (Intel Xeon)"}, {"method": "PBE", "program": "VASP 6.6.1", "values": {"formation energy": -0.248}}, {"method": "PBE", "program": "our DFT code", "values": {"formation energy": -0.246}, "vCPU_hours": 0.076, "longest_run": "Our DFT code, PBE relaxation (3 atoms, 6,561 k-points, 5 steps): 31 s on 4 vCPUs (Intel Xeon)"}, {"method": "PBEsol", "program": "our DFT code", "values": {"formation energy": -0.246}, "vCPU_hours": 0.06, "longest_run": "Our DFT code, PBEsol relaxation (3 atoms, 6,561 k-points, 4 steps): 19 s on 4 vCPUs (Intel Xeon)"}, {"method": "revPBE", "program": "our DFT code", "values": {"formation energy": -0.242}, "vCPU_hours": 0.062, "longest_run": "Our DFT code, revPBE relaxation (3 atoms, 6,561 k-points, 5 steps): 20 s on 4 vCPUs (Intel Xeon)"}, {"method": "RPBE", "program": "our DFT code", "values": {"formation energy": -0.241}, "vCPU_hours": 0.068, "longest_run": "Our DFT code, RPBE relaxation (3 atoms, 6,561 k-points, 5 steps): 22 s on 4 vCPUs (Intel Xeon)"}], "GGAs with dispersion forces": [{"method": "BEEF-vdW", "program": "VASP 6.6.1", "values": {"formation energy": -0.254}}, {"method": "optB86b-vdW", "program": "VASP 6.6.1", "values": {"formation energy": -0.242}}, {"method": "optB88-vdW", "program": "VASP 6.6.1", "values": {"formation energy": -0.249}}, {"method": "PBE+D3", "program": "our DFT code", "values": {"formation energy": -0.268}, "vCPU_hours": 0.059, "longest_run": "Our DFT code, PBE+D3 relaxation (3 atoms, 6,561 k-points, 4 steps): 20 s on 4 vCPUs (Intel Xeon)"}, {"method": "rev-vdW-DF2", "program": "VASP 6.6.1", "values": {"formation energy": -0.243}}, {"method": "revPBE+D3", "program": "our DFT code", "values": {"formation energy": -0.286}, "vCPU_hours": 0.068, "longest_run": "Our DFT code, revPBE+D3 relaxation (3 atoms, 6,561 k-points, 4 steps): 21 s on 4 vCPUs (Intel Xeon)"}, {"method": "rVV10", "program": "VASP 6.6.1", "values": {"formation energy": -0.232}}, {"method": "vdW-DF-cx", "program": "VASP 6.6.1", "values": {"formation energy": -0.238}}, {"method": "vdW-DF2", "program": "VASP 6.6.1", "values": {"formation energy": -0.249}}, {"method": "vdW-DF3-opt2", "program": "VASP 6.6.1", "values": {"formation energy": -0.243}}, {"method": "BEEF-vdW, with its ensemble's spread", "program": "VASP 6.6.1", "relaxed_again_from": "r²SCAN", "uncertainty_of_the_calculation": {"formation energy": 0.04}, "values": {"formation energy": -0.254}}], "meta-GGAs": [{"method": "MS2", "program": "VASP 6.6.1", "values": {"formation energy": -0.251}}, {"method": "revTPSS", "program": "VASP 6.6.1", "notes": ["In our tests this functional took one or more elements, which it isn't run on, to energies that seem too low by over 0.1 eV per atom. A compound could do the same."], "values": {"formation energy": -0.242}}, {"method": "r²SCAN", "program": "our DFT code", "values": {"formation energy": -0.306, "cohesive energy": 6.53}, "vCPU_hours": 0.096, "longest_run": "Our DFT code, r²SCAN single point with density of states (3 atoms, 4,000 k-points): 11 s on 4 vCPUs (AMD EPYC)"}, {"method": "r²SCAN", "program": "VASP 6.6.1", "values": {"formation energy": -0.307, "cohesive energy": 6.43}, "notes_on_the_results": {"notes": ["With this program's PAW files, the cohesive energies of rhenium and some actinides lie 0.1 eV per atom or more from another program's."]}}, {"method": "r²SCAN", "program": "ABINIT 10.8.3", "values": {"formation energy": -0.297}}, {"method": "r²SCAN+D3", "program": "our DFT code", "values": {"formation energy": -0.315}, "vCPU_hours": 0.078, "longest_run": "Our DFT code, r²SCAN+D3 single point (3 atoms, 800 k-points, spin-polarised, light settings): 12 s on 4 vCPUs (Intel Xeon)"}, {"method": "r²SCAN+D4", "program": "our DFT code", "values": {"formation energy": -0.312}, "vCPU_hours": 0.082, "longest_run": "Our DFT code, r²SCAN+D4 single point with band energies (3 atoms, 1,125 k-points, bands at 544 k-points): 13 s on 4 vCPUs (Intel Xeon)"}, {"method": "r²SCAN+rVV10", "program": "our DFT code", "values": {"formation energy": -0.291, "cohesive energy": 6.87}, "vCPU_hours": 0.15, "longest_run": "Our DFT code, r²SCAN+rVV10 relaxation (3 atoms, 6,561 k-points, 5 steps): 19 s on 16 vCPUs (Intel Xeon)"}, {"method": "r²SCAN+rVV10, corrected for spin–orbit coupling", "program": "our DFT code", "structure_from": "r²SCAN+rVV10", "spin_orbit_shift_from": {"formation energy": "r²SCAN+rVV10+SOC in our DFT code", "cohesive energy": "r²SCAN+rVV10+SOC in our DFT code"}, "values": {"formation energy": -0.253}, "vCPU_hours": 0.21, "longest_run": "Our DFT code, r²SCAN+rVV10+SOC single point with density of states (3 atoms, 4,000 k-points): 48 s on 16 vCPUs (Intel Xeon)"}, {"method": "r²SCAN, corrected for spin–orbit coupling", "program": "our DFT code", "structure_from": "r²SCAN", "spin_orbit_shift_from": {"formation energy": "r²SCAN+SOC in our DFT code", "cohesive energy": "r²SCAN+SOC in our DFT code"}, "values": {"formation energy": -0.268}, "vCPU_hours": 0.049, "longest_run": "Our DFT code, r²SCAN+SOC single point with density of states (3 atoms, 4,000 k-points): 11 s on 16 vCPUs (AMD EPYC)"}], "hybrid functionals": [{"method": "B3LYP", "program": "our DFT code", "values": {"formation energy": -0.362}, "vCPU_hours": 72, "longest_run": "Our DFT code, B3LYP relaxation (3 atoms, 512 k-points, 6 steps): 1.7 h on 16 vCPUs (Intel Xeon)"}, {"method": "HSE06", "program": "our DFT code", "values": {"formation energy": -0.34}, "vCPU_hours": 32, "longest_run": "Our DFT code, HSE06 single point (3 atoms, 512 k-points, spin-polarised): 41 min on 16 vCPUs (Intel Xeon)"}, {"method": "HSE06+D3", "program": "our DFT code", "values": {"formation energy": -0.365}, "vCPU_hours": 35, "longest_run": "Our DFT code, HSE06+D3 relaxation (3 atoms, 512 k-points, 5 steps): 57 min on 16 vCPUs (Intel Xeon)"}, {"method": "HSEsol", "program": "our DFT code", "values": {"formation energy": -0.341}, "vCPU_hours": 34, "longest_run": "Our DFT code, HSEsol single point (3 atoms, 512 k-points, spin-polarised): 44 min on 16 vCPUs (Intel Xeon)"}, {"method": "PBE0", "program": "our DFT code", "values": {"formation energy": -0.367}, "vCPU_hours": 55, "longest_run": "Our DFT code, PBE0 single point (3 atoms, 512 k-points, spin-polarised): 89 min on 16 vCPUs (AMD EPYC)"}, {"method": "r²SCAN0", "program": "our DFT code", "values": {"formation energy": -0.422}, "vCPU_hours": 47, "longest_run": "Our DFT code, r²SCAN0 relaxation (3 atoms, 512 k-points, 5 steps): 56 min on 16 vCPUs (AMD EPYC)"}, {"method": "r²SCANh", "program": "our DFT code", "values": {"formation energy": -0.352}, "vCPU_hours": 54, "longest_run": "Our DFT code, r²SCANh single point (3 atoms, 512 k-points, spin-polarised): 93 min on 16 vCPUs (AMD EPYC)"}, {"method": "HSE06, corrected for spin–orbit coupling", "program": "our DFT code", "structure_from": "HSE06", "spin_orbit_shift_from": {"formation energy": "r²SCAN+SOC in our DFT code"}, "values": {"formation energy": -0.3}, "vCPU_hours": 0.058, "longest_run": "Our DFT code, r²SCAN+SOC single point with density of states (3 atoms, 4,000 k-points): 13 s on 16 vCPUs (Intel Xeon)"}], "the RPA": [{"method": "RPA", "program": "VASP 6.6.1", "structure_from": "r²SCAN", "uncertainty_of_the_calculation": {"formation energy": 0.03, "cohesive energy": 0.08}, "notes": ["The RPA's orbitals, r²SCAN's and not PBEsol's, were chosen here partly because they matched measured energies and volumes slightly better, in tests that may have included this crystal."], "values": {"formation energy": -0.25, "cohesive energy": 6.57}}]}, "without_a_value": [{"methods": ["HSE06 in VASP"], "why": "Our set-up doesn't run it."}, {"methods": ["AM05 in VASP"], "why": "Our set-up doesn't run it."}, {"methods": ["LAK in VASP"], "why": "Our set-up doesn't run it."}, {"methods": ["PBEsol in VASP"], "why": "Our set-up doesn't run it."}, {"methods": ["SCAN in VASP"], "why": "Our set-up doesn't run it."}, {"methods": ["r²SCAN-L in VASP"], "why": "Our set-up doesn't run it."}, {"methods": ["OFR2 in VASP"], "why": "Our set-up doesn't run it."}, {"methods": ["AFQMC on cohesion, on r²SCAN in our DFT code"], "why": "Our set-up doesn't run it: AFQMC isn't set up for Re, for want of an atomic dataset with which its Hartree–Fock and RPA parts are known to be sound."}, {"methods": ["diffusion Monte Carlo on cohesion, on r²SCAN in our DFT code"], "why": "Our set-up doesn't run it: As it's set up here, diffusion Monte Carlo takes only an insulator without moments, and this crystal isn't one."}]}